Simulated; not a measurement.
{"formula": "Ba3Pt2Zn9", "space_group": "Immm", "property": "orbital make-up of the electronic states", "method": {"name": "r²SCAN, with Löwdin's projections of the states", "program": "our DFT code", "known_error": "In our tests on 61 crystals, our DFT code and VASP agreed within 0.05 eV on a centre and 1 point on a share nine times in ten, but another choice of orbitals often changes a share by 10 to 60% of itself, and typically moves a centre by 0.1 eV, or by 0.3 for an early metal's d and 0.7 for a metal's p."}, "notes": ["Our DFT code projects the states on free atoms' orbitals, made orthogonal by Löwdin's method, and our own script averages over energy, so counts and shares are approximate.", "A shell's centre is the mean energy of the middle 80% of its filled states, over all its element's atoms, and its marks are the means around their 10% and 90% points. Its count includes its share of the bonds, so a formally empty shell has one too.", "In our tests against measurement (in arXiv:1505.05245 and arXiv:2007.11150), r²SCAN put the d states of Zn and Cd 1.6 to 3.2 eV too high.", "Energies are from the Fermi level, and states are counted down to −12 eV, or −17 for Ba 5p and Zn 3d. A shell may have gaps between its marks, so its centre is a mean and needn't be a level. Weight in a distant band can pull a mark far out, and the centre too.", "Densities of states are of both spins, and are converged to about 5%, except beside narrow peaks and in dips. Those at the Fermi level are averaged over about 0.1 eV, so beside a steep edge they take in its tail.", "The empty d shell of Ba is projected on for the shares, and not for the counts.", "The d shell of Ba is wide enough to take in part of the neighbours' states, so its weight at the Fermi level can be too high.", "These states are calculated without spin–orbit coupling, which would split Ba 5p and Pt 5d."], "caution": "Some of these results are doubtful; see the notes after them.", "structure": {"cell": {"a": 4.453, "b": 11.031, "c": 12.778}, "sites": [["Ba", "2a", 0, 0, 0], ["Ba", "4i", 0, 0, 0.3081], ["Pt", "4h", 0, 0.2564, 0.5], ["Zn", "2d", 0.5, 0, 0.5], ["Zn", "8l", 0, 0.2906, 0.1024], ["Zn", "8l", 0, 0.3005, 0.306]], "relaxed_in": "r²SCAN", "starting_structure": "a calculated one from the Alexandria database"}, "values": {"filled_shells": {"Ba 5p": {"electrons_per_atom": 6.0, "centre_eV": -13.97, "lower_mark_eV": -14.4, "upper_mark_eV": -13.7}, "Pt 5d": {"electrons_per_atom": 9.4, "centre_eV": -3.02, "lower_mark_eV": -4.9, "upper_mark_eV": -2.0}, "Zn 3d": {"electrons_per_atom": 10.0, "centre_eV": -7.45, "lower_mark_eV": -7.9, "upper_mark_eV": -7.0}}, "states_at_the_fermi_level_per_eV_per_atom": 0.51, "mean_states_per_eV_per_atom_in_ranges_from_the_fermi_level": {"−1.5 to 0 eV": 0.38, "−0.3 to 0 eV": 0.54, "0 to 0.3 eV": 0.54, "0 to 1.5 eV": 0.51}, "shares_at_the_fermi_level_percent": {"Ba 5d": 34, "Pt 5d": 6, "Zn 3d": 1, "the rest": 59}, "states_at_the_fermi_level_per_eV_per_atom_of_its_element": {"Ba 5d": 0.82, "Pt 5d": 0.21, "Zn 3d": 0.008}}, "ground_state": {"method": "r²SCAN", "program": "our DFT code", "energy_above_hull_meV_per_atom": 98, "magnetic_order": "none"}, "notes_on_the_results": {"notes": ["Within 1.5 eV of the Fermi level the density of states, per eV and atom and averaged over about 0.1 eV, is highest (0.56) at +0.65 eV. Within 1.5 eV of the Fermi level it is lowest (0.28) at −1.30 eV.", "The rest of the states lies in shells that aren't named, such as most elements' outer s, or in no orbital, as between the atoms. At the Fermi level it is so large that the named shells are a poor description. Most metals' empty p shells aren't projected on, so their neighbours' counts and shares take in part of that weight."]}, "run_times": {"this_property": ["Our DFT code, r²SCAN single point with density of states, 2 runs (14 atoms, 9×9×9 k-mesh, 16×16×16 k-mesh for the density of states): 4.1 to 7.1 min each on 16 vCPUs (Intel Xeon).", "Of these, the runs added for the analysis of the shells (methods run: r²SCAN) used 1.9 vCPU-hours.", "Of these, the runs added for the analysis of the Fermi level (methods run: r²SCAN) used 65 vCPU-minutes.", "A calculation may also rest on runs that weren't added for it."]}}